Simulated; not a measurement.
{"formula": "Y2HfTaN4", "space_group": "P2/m", "property": "optical response and colour of a metal", "method": {"name": "r²SCAN", "program": "dft", "known_error": "In our tests on 21 metals, its reflectance near 633 nm missed the measured one by 4 percentage points in the median, but by 19 to 28 in copper, TiN and AuAl₂, and in an earlier test by 38 in VN."}, "notes": ["The spectrum is that of independent particles, without local fields or spin–orbit coupling. The free electrons' damping isn't calculated, but taken as 0.1 eV. The transitions between bands are smeared by 0.1 eV, and their lifetimes, which would smooth peaks and dips, are left out.", "A reflectance is a flat surface's at normal incidence, and the colour is that of its mirror reflection in daylight. They and ε are means over polarisations. The film is free-standing and has that mean ε, and the sunlight is AM1.5G. The sphere is far smaller than the wavelength, and a value for a range is a mean over photon energy.", "The lowest plasmon is taken as the first energy at which ε₁ rises through zero with an ε₂ under 2, or under 5 if that zero is sharp. The strongest peak of energy loss can lie far higher."], "values": {"unscreened_plasma_energy_of_free_electrons_eV": 5.71, "least_unscreened_plasma_energy_over_polarisations_eV": 5.36, "polarisation_of_plasmon_and_onset": "none, as they are those of the mean ε", "lowest_plasmon_eV": 2.83, "interband_onset_eV": null, "width_of_clear_window_above_plasmon_eV": 0.0, "reflectance_percent": {"450 nm": 30, "550 nm": 73, "633 nm": 81, "650 nm": 82}, "permittivity_at_633_nm": {"ε1": -9.4, "ε2": 3.6}, "interband_ε2": {"0.5 eV": 46, "0.75 eV": 64, "1 eV": 25, "1.25 eV": 11, "1.5 eV": 6.8, "2 eV": 3.1, "3 eV": 2.1, "5 eV": 3.1}, "plasmonic_quality_−ε1/ε2_at_633_nm": 2.6, "colour_CIELAB": {"L*": 88, "a*": -7, "b*": 38, "C*": 38}, "sunlight_absorbed_by_an_opaque_piece_percent": 27, "daylight_through_a_10_nm_film_percent": 67, "width_of_hyperbolic_range_eV": 0.0, "absorption_of_a_small_sphere_in_water_um2_per_um3": {"400 to 700 nm": 52, "700 to 1350 nm": 2.9}, "mean_interband_ε2_from_800_to_2500_nm": 30}, "structure": {"cell": {"a": 5.651, "b": 3.261, "c": 5.744, "beta": 109.15}, "sites": [["Y", "1a", 0, 0, 0], ["Y", "1e", 0.5, 0.5, 0], ["Hf", "1f", 0, 0.5, 0.5], ["Ta", "1g", 0.5, 0, 0.5], ["N", "2m", 0.2444, 0, 0.7232], ["N", "2n", 0.2623, 0.5, 0.2777]], "relaxed_in": "r²SCAN", "starting_structure": "a calculated one from the Alexandria database"}, "ground_state": {"method": "r²SCAN", "program": "dft", "energy_above_hull_meV_per_atom": 66, "magnetic_order": "none"}, "notes_on_the_results": {"notes": ["The free electrons' plasma energy is 5.71 eV (5.9 along b, 5.9 at 30° from c and 5.4 at 49° from a). With the transitions between bands, the lowest plasmon lies at 2.83 eV, where the mean ε₁ rises through zero and ε₂, with the free electrons' part, is 1.8.", "Up to 8 eV, the mean ε₂ of the transitions between bands has local peaks of 63 at 0.7 eV and 3.7 at 4.3 eV. It is already over 1 at 0.3 eV, the lowest energy that is looked at, so no onset is given. It is over 1 at the plasmon, so no clear window, in which it would stay under 1, opens there.", "At 633 nm, depending on the polarisation, the reflectance runs from 78 to 84%, a contrast of 5 points by the unrounded values.", "Between 0.5 and 5 eV, a small sphere of it in water absorbs with its most prominent peak at 2.49 eV, where its cross-section for each volume is 126 μm² per μm³ and ε is −3.5 + 1.7i for the polarisation that absorbs most. The sphere's plasmon needs ε₁ near −3.5 and a small ε₂.", "From 2.77 eV to 2.92 eV, ε₁ is negative for one polarisation and positive for another. But to count as hyperbolic it has to be larger in size than ε₂ in both, and no such range is 0.05 eV wide. Within that stretch it comes nearest at 2.84 eV, where ε is −0.52 + 1.5i nearly perpendicular to the ab plane and 0.63 + 1.8i along b."]}, "run_times": {"this_property": ["r²SCAN single point with independent-particle optics (8 atoms, 616 k-points, 308-point k-mesh for the optics, 95 bands, k·p interpolation between the k-points): 81 s on 4 vCPUs (AMD EPYC)."]}}